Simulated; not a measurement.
{"formula": "C2H5N3NaO4PS", "space_group": "P-1", "property": "electronic permittivity and Born charges", "method": {"name": "HSE06 perturbation theory, with the ions held, on the structure from r²SCAN+rVV10", "program": "dft", "known_error": "In our tests of HSE06 on 19 crystals without moments, the electronic permittivity was typically 2% from the measured one, and at worst 35% too low, but no tested crystal was molecular or hydrogen-bonded."}, "notes": ["The indices and the reflectance, at normal incidence, hold well below the gap and above the vibrations, and the polarisability is by Clausius and Mossotti's relation. A single permittivity is a mean over directions, and the single index and the reflectance follow from the mean electronic permittivity. The principal indices are listed lowest first, and the birefringence is their spread.", "Tensors have x along a and y in the plane of a and b, and a Born tensor is that of the atom at its site's listed position, with a row for each direction of the field. An element's sites are numbered in the structure's order.", "The structure's stability wasn't tested in HSE06.", "The remaining notes are on the crystal's structure and ground state.", "The gap in r²SCAN+rVV10 is typically 20 to 30% too narrow, by our tests."], "caution": "The crystal's structure or ground state is in some doubt; see the notes after the results.", "values": {"electronic_permittivity": 2.62, "refractive_index": 1.62, "principal_refractive_indices": [1.498, 1.628, 1.725], "birefringence": 0.227, "reflectance_below_the_gap": 0.056, "electronic_polarisability_Å3_per_formula_unit": 15.8, "electronic_permittivity_tensor": [[2.68, -0.17, 0.28], [-0.17, 2.48, 0.11], [0.28, 0.11, 2.71]], "born_charges_e": [{"site": "Na", "mean": 1.21, "tensor": [[1.22, 0.05, -0.06], [0.02, 1.32, 0.1], [0.04, -0.01, 1.1]]}, {"site": "C1", "mean": 2.06, "tensor": [[1.99, -1.2, 0.61], [-0.93, 1.97, 0.25], [0.79, 0.16, 2.22]]}, {"site": "C2", "mean": 2.02, "tensor": [[2.0, -0.98, 0.34], [-0.83, 1.66, 0.74], [0.66, 0.71, 2.38]]}, {"site": "P", "mean": 3.02, "tensor": [[3.43, 0.1, 1.1], [0.41, 2.53, -0.15], [0.91, -0.43, 3.11]]}, {"site": "O1", "mean": -1.54, "tensor": [[-1.92, 1.06, -0.39], [0.87, -1.62, 0.15], [-0.46, 0.26, -1.1]]}, {"site": "O2", "mean": -1.47, "tensor": [[-1.02, 0.38, -0.07], [0.33, -1.38, -0.71], [-0.06, -0.82, -2.0]]}, {"site": "O3", "mean": -1.19, "tensor": [[-0.79, 0.06, -0.03], [0.04, -1.29, -0.04], [-0.13, -0.06, -1.48]]}, {"site": "O4", "mean": -1.69, "tensor": [[-1.57, -0.28, -0.12], [-0.42, -1.73, 0.36], [0.1, 0.55, -1.78]]}, {"site": "N1", "mean": -1.33, "tensor": [[-1.37, 0.69, 0], [0.71, -1.38, -0.53], [-0.1, -0.6, -1.25]]}, {"site": "N2", "mean": -1.66, "tensor": [[-1.84, 0.47, -1.0], [0.47, -1.35, 0.06], [-0.9, 0.01, -1.8]]}, {"site": "N3", "mean": -1.57, "tensor": [[-1.66, 0.34, -0.62], [0.3, -0.96, -0.21], [-0.81, -0.17, -2.09]]}, {"site": "H1", "mean": 0.67, "tensor": [[1.02, 0.04, 0.7], [-0.18, 0.23, -0.32], [0.55, -0.1, 0.76]]}, {"site": "H2", "mean": 0.67, "tensor": [[0.34, 0.01, -0.08], [0.01, 0.28, -0.12], [-0.02, -0.08, 1.4]]}, {"site": "H3", "mean": 0.61, "tensor": [[0.75, -0.41, -0.12], [-0.53, 0.85, 0.08], [-0.33, 0.27, 0.25]]}, {"site": "H4", "mean": 0.54, "tensor": [[0.48, -0.18, 0.11], [-0.28, 0.76, -0.19], [0.14, -0.19, 0.37]]}, {"site": "H5", "mean": 0.65, "tensor": [[0.29, 0.12, 0.02], [0.21, 0.91, 0.59], [0.07, 0.57, 0.75]]}, {"site": "S", "mean": -1.0, "tensor": [[-1.37, -0.27, -0.4], [-0.2, -0.79, -0.06], [-0.46, -0.09, -0.84]]}]}, "structure": {"cell": {"a": 5.771, "b": 6.635, "c": 10.362, "alpha": 91.76, "beta": 94.12, "gamma": 107.23}, "sites": [["Na", "2i", -0.0342, 0.3417, 0.2796], ["C", "2i", 0.2488, 1.0104, 0.1498], ["C", "2i", 0.3127, 0.7114, 0.0247], ["P", "2i", 0.4953, 0.2196, 0.7264], ["O", "2i", 0.166, 0.1625, 0.1424], ["O", "2i", 0.2614, 0.6064, 0.9197], ["O", "2i", 0.3641, 0.6558, 0.6004], ["O", "2i", 0.3238, 0.607, 0.3376], ["N", "2i", 0.1907, 0.8553, 0.0511], ["N", "2i", 0.4001, 0.9896, 0.2497], ["N", "2i", 0.4889, 0.6985, 0.1146], ["H", "2i", 0.0561, 0.8583, 0.9803], ["H", "2i", 0.3426, 0.6522, 0.5052], ["H", "2i", 0.4209, 0.4102, 0.9057], ["H", "2i", 0.4557, 0.5564, 0.6184], ["H", "2i", 0.5368, 0.8826, 0.6832], ["S", "2i", 0.1667, 0.1235, 0.6432]], "relaxed_in": "r²SCAN+rVV10", "starting_structure": "a calculated one from the Materials Project"}, "ground_state": {"method": "r²SCAN+rVV10", "program": "dft", "energy_above_hull_meV_per_atom": 99, "magnetic_order": "none"}, "notes_on_the_results": {"notes": ["Light that passes straight through the layers has indices of 1.536 and 1.663, which differ by 0.127.", "The remaining notes are on the crystal's structure and ground state.", "The crystal's relaxation moved far from the starting structure."]}, "run_times": {"this_property": ["HSE06 single point (34 atoms, 8 k-points): 18 s on 16 vCPUs (Intel Xeon).", "HSE06 DFPT permittivity and Born charges with their ground state (34 atoms, 8 k-points, further k-points of its own for the field's response): 2.3 min on 16 vCPUs (Intel Xeon).", "Together these used 41 vCPU-minutes."]}}